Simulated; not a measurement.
{"formula": "Sc3Ir4Zn", "space_group": "P4/mmm", "property": "surface energy and work function", "of": {"face": "(1 0 0)", "termination": "half a plane of Ir, with Sc3Zn at 1.59 Å beneath it as cut"}, "method": {"name": "r²SCAN on a slab", "program": "dft", "known_error": "In our r²SCAN tests, work functions were 0.2 eV too low on average and up to 0.7 (37 faces of 16 crystals), and five elements' mean surface energies within 21% of measurement; compounds' are untested."}, "notes": ["The surface stress is rough: in our test on one face of a metal, it went from 0.8 to 1.9 N/m with the mesh and the thickness.", "The cut leaves half of one plane on each side, and a face that ends in a whole plane can have very different values.", "The cut breaks 30.2 Sc–Ir (2.74 to 2.79 Å), 20.2 Ir–Ir (2.83 to 3.22 Å), 10.1 Ir–Zn (2.66 Å) and 7.6 Sc–Sc (3.18 Å) bonds per nm², for the two new faces together.", "The slab is bare and stoichiometric. A learned potential (PET-OMat) chose its cut and starting positions, from which r²SCAN relaxed it. A reconstruction may have been missed, and no other thickness was tried.", "The values leave out spin–orbit coupling."], "caution": "Some of these results are doubtful; see the notes after them.", "values": {"surface_energy_J_per_m2": 2.38, "work_function_eV": 4.02, "tensile_surface_stress_averaged_over_directions_N_per_m": 1.1, "outer_atoms_move_out_from_slab_middle_A": {"Ir": {"least": -0.39, "greatest": -0.22}}}, "structure": {"cell": {"a": 3.179, "c": 12.484}, "sites": [["Sc", "1a", 0, 0, 0], ["Sc", "2g", 0, 0, 0.261], ["Ir", "2h", 0.5, 0.5, 0.1288], ["Ir", "2h", 0.5, 0.5, 0.3865], ["Zn", "1b", 0, 0, 0.5]], "relaxed_in": "r²SCAN", "starting_structure": "a calculated one from the Alexandria database", "slab": {"atoms": 32, "thickness_A": 12.7, "surface_cell": {"a": 3.18, "b": 12.48, "gamma": 90.0}}}, "ground_state": {"method": "r²SCAN", "program": "dft", "energy_above_hull_meV_per_atom": 3, "magnetic_order": "none"}, "notes_on_the_results": {"notes": ["The final run, on a finer mesh than the relaxation's, leaves forces of up to 0.11 eV/Å, so the moves are rough.", "Another cut of this face gives 2.66 J/m², as the mean of its two sides."]}, "run_times": {"this_property": ["The learned potential PET-OMat, first guess at the structure, which DFT may not use (8 atoms): 8 s on 4 vCPUs (AMD EPYC).", "The learned potential PET-OMat, screening and relaxations of candidate slabs, 3 runs (at most 112 atoms): from 19 s (1 face) to 2.8 min (15 faces) on 16 vCPUs (AMD EPYC), summing to 3.7 min.", "r²SCAN relaxation in a fixed cell, 2 runs (cell with vacuum, 4 steps): 13 s (8 atoms, 144 k-points) and 74 s (40 atoms, 27 k-points) on 4 vCPUs (Intel Xeon 6975P-C).", "r²SCAN single point, 4 runs: from 35 s (8 atoms, 289 k-points, cell with vacuum) to 1.9 min (40 atoms, 65 k-points, cell with vacuum) on 4 vCPUs (Intel Xeon), summing to 3.8 min.", "r²SCAN relaxation in a fixed cell, 2 runs (32 atoms, 36 k-points, cell with vacuum, 5 steps): 33 to 74 s each on 16 vCPUs.", "r²SCAN single point, 2 runs (32 atoms, 85 k-points, cell with vacuum): 51 to 73 s each on 16 vCPUs (Intel Xeon).", "r²SCAN single point (8 atoms, 1,785 k-points): 82 s on 4 vCPUs (Intel Xeon).", "Together these used 2.5 vCPU-hours.", "These runs were for 4 cuts of its faces together."]}}